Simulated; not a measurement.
{"formula": "TaPCl10", "space_group": "P-1", "property": "Bader charges", "method": {"name": "r²SCAN+rVV10, with Bader's analysis of the density", "program": "our DFT code", "known_error": "In our tests on over 100 crystals, our DFT code's and VASP's mean charges of an element differed by 0.01 e in the median, and by about 0.3 e at most, in perchlorates, where our DFT code's match a calculation with all the electrons."}, "notes": ["Sites are numbered by element in the order of the structure's list, and are given only where an element's atoms differ by 0.05 e or more.", "A Bader charge is not an oxidation state: in a salt it's usually smaller, and in an alloy it also counts how the atoms share the space.", "Our own script averages the atoms' charges, and gives any maximum of the density on a bond between two like atoms of a non-metal or metalloid to those atoms.", "The values leave out spin–orbit coupling.", "The remaining notes are on the crystal's structure and ground state.", "In a crystal of molecules, the gap in r²SCAN+rVV10 was typically 35 to 45% narrower than by G₀W₀ in our tests."], "values": {"mean_charges_e": {"Ta": 2.62, "P": 3.0, "Cl": -0.56}, "charges_of_unlike_sites_e": {"Cl1": -0.58, "Cl2": -0.59, "Cl3": -0.53, "Cl4": -0.58, "Cl5": -0.58, "Cl6": -0.59, "Cl7": -0.58, "Cl8": -0.53, "Cl9": -0.54, "Cl10": -0.53}, "mean_basin_volumes_Å3": {"Ta": 10.7, "P": 5.8, "Cl": 29.3}}, "structure": {"cell": {"a": 6.781, "b": 7.129, "c": 13.305, "alpha": 89.87, "beta": 87.83, "gamma": 105.67}, "sites": [["Ta", "1a", 0, 0, 0], ["Ta", "1b", 0, 0, 0.5], ["P", "2i", 0.3731, 0.5914, 0.2397], ["Cl", "2i", 0.0886, 0.007, 0.3277], ["Cl", "2i", 0.1202, 0.2783, 0.8948], ["Cl", "2i", 0.1068, 0.5206, 0.3104], ["Cl", "2i", 0.1352, 0.8115, 0.8847], ["Cl", "2i", 0.2445, 0.3024, 0.5197], ["Cl", "2i", 0.2494, 0.8336, 0.5354], ["Cl", "2i", 0.3136, 0.0814, 0.0808], ["Cl", "2i", 0.3364, 0.5858, 0.0954], ["Cl", "2i", 0.476, 0.5946, 0.7236], ["Cl", "2i", 0.4732, 0.1503, 0.7204]], "relaxed_in": "r²SCAN+rVV10", "starting_structure": "a measured one from the Crystallography Open Database"}, "ground_state": {"method": "r²SCAN+rVV10", "program": "our DFT code", "energy_above_hull_meV_per_atom": 0, "magnetic_order": "none"}, "run_times": {"this_property": ["Our DFT code, r²SCAN+rVV10 single point with Bader charges (24 atoms, 72 k-points): 40 s on 16 vCPUs (AMD EPYC)."]}}